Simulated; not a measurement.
{"formula": "Li5PuO5", "space_group": "C2/m", "property": "magnetic ground state among collinear orders", "method": {"name": "r²SCAN+U (U = 1 eV on Pu)", "program": "dft", "known_error": "Our tests don't give its error for the magnetic order of a compound of Np or Pu, and it can choose the wrong order, or give one to a crystal that really has none."}, "notes": ["The moments are spins alone, and a site's is that within a sphere whose radius is about 0.4 of its atom's shortest bond.", "A label such as O2 counts that element's sites, in the structure's order.", "The values with spin–orbit coupling rest on a further run, with no atom moved and the spins started along c. All the others leave it out. A small change in an actinide's spin doesn't show that the coupling matters little.", "The moments on plutonium are the spins alone, without the orbital moment, which opposes the spin and is usually as large or larger. The real moments on plutonium, and their order, may be quite different, or they may vanish."], "caution": "Some of these results are doubtful; see the notes after them.", "structure": {"cell": {"a": 9.925, "b": 4.321, "c": 6.008, "beta": 111.01}, "sites": [["Li", "2a", 0, 0, 0], ["Li", "4i", 0.2859, 0, 0.159], ["Li", "4i", 0.313, 0, 0.6382], ["Pu", "2c", 0, 0, 0.5], ["O", "2d", 0, 0.5, 0.5], ["O", "4i", 0.149, 0, 0.3183], ["O", "4i", 0.1707, 0, 0.824]], "relaxed_in": "r²SCAN+U (U = 1 eV on Pu)", "starting_structure": "a calculated one from the Alexandria database"}, "values": {"magnetic_order": "antiferromagnetic", "kind_of_order_is_decided_in_this_method": true, "net_moment_μB_per_formula_unit": 0.0, "site_moments_μB": {"Pu": [2.72, -2.72], "O2": [0.04, -0.04], "O3": [0.05, -0.05]}, "with_spin_orbit": {"sizes_of_spin_moments_μB": {"Pu": 2.52}}, "without_it_on_the_same_k_points": {"sizes_of_spin_moments_μB": {"Pu": 2.72}}, "list_of_orders": [{"order": "the ground state's order (spins opposed in all of the Pu–Pu pairs at 4.32 Å, half at 5.41 Å and none at 6.01 Å)", "energy_meV_per_magnetic_atom": -13.7}, {"order": "spins opposed in all of the Pu–Pu pairs at 4.32 Å, half at 5.41 Å and all at 6.01 Å", "energy_meV_per_magnetic_atom": -13.1}, {"order": "spins opposed in none of the Pu–Pu pairs at 4.32 Å, all at 5.41 Å and all at 6.01 Å", "energy_meV_per_magnetic_atom": -0.3}, {"order": "spins opposed in none of the Pu–Pu pairs at 4.32 Å, all at 5.41 Å and none at 6.01 Å", "energy_meV_per_magnetic_atom": -0.1}, {"order": "parallel spins", "energy_meV_per_magnetic_atom": 0}]}, "ground_state": {"method": "r²SCAN+U", "program": "dft", "energy_above_hull_meV_per_atom": 18}, "notes_on_the_results": {"notes": ["By their coarse meshes of k-points, the list's energies can be several meV off.", "Spins are opposed in all of the Pu–Pu pairs at 4.32 Å and in half at 5.41 Å. The spins form alternating (110) layers, 3.9 Å apart. The pairs that O bridges at over 140° are Pu–O–Pu at 4.32 Å (180°), all opposed.", "This is the lowest state found from seven collinear starts. The list's distances and energies, per Pu, are from rougher runs with fewer k-points, on the structure relaxed from parallel spins. With the full k-points, and relaxed only where that promised a gain, this state lies 13.2 meV per Pu below parallel spins. Relaxing this order promised next to no gain, so its structure is the one to which the parallel start relaxed. The list leaves out further states, from 0.0 up.", "The electrons with a U may settle in several states, and this is the lowest that a search found in this cell."]}}